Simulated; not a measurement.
{"formula": "AgCrP2Se6", "space_group": "C2", "property": "lattice thermal conductivity", "of": {"temperature_K": 600}, "method": {"name": "the phonons' Boltzmann equation with three-phonon, four-phonon and isotope scattering but none by spins, and wave-like tunnelling between branches, on forces from r²SCAN+rVV10", "program": "The DFT code, phono3py 4.13 and FourPhonon 1.3, with our own scripts for the force constants", "known_error": "In our tests near 300 K, some in PBEsol, crystals that were too anharmonic for this method or had imaginary modes came out at 0.3 to 4 times the measured value."}, "notes": ["The crystal is taken as perfectly ordered, and any mixing of its elements on one kind of site, as in a solid solution, would usually lower the conductivity, and greatly if their masses differ widely.", "The forces are those of the ferromagnetic state that was calculated, at 0 K. Heat that the spins carry is left out, and so is their scattering of phonons. That scattering would lower the lattice's part, above all where the spins are disordered. In our test at 300 K, MnF₂, MnO and MnTe, and NiO and Fe₂O₃ with a U, came out at 0.7 to 1.4 times their measured conductivities, but Cr₂O₃ at 3.4 times.", "An element's sites are numbered in the order in which the structure lists them.", "Wavevectors q are in the reciprocal axes of the conventional cell.", "The remaining notes are on the crystal's structure and ground state.", "Without a U, the gap in r²SCAN+rVV10 of a compound with moments on an open d shell can be several times too narrow.", "r²SCAN+rVV10 can choose the wrong magnetic order, or give one to a crystal that really has none."], "caution": "Some of these results are doubtful; see the notes after them.", "values": {"conductivity_W_per_m_K": null}, "structure": {"cell": {"a": 6.32, "b": 10.955, "c": 7.023, "beta": 106.64}, "sites": [["Ag", "2a", 0, 0, 0], ["Cr", "2a", 0, 0.6656, 0], ["P", "4c", 0.0521, 0.3329, 0.1639], ["Se", "4c", 0.2192, 0.5093, 0.2534], ["Se", "4c", 0.2257, 0.6744, 0.7499], ["Se", "4c", 0.2442, 0.8143, 0.2503]], "relaxed_in": "r²SCAN+rVV10", "starting_structure": "a calculated one from the Materials Project"}, "ground_state": {"method": "r²SCAN+rVV10", "program": "dft", "energy_above_hull_meV_per_atom": 0, "magnetic_order": "ferromagnetic", "kind_of_order_is_decided_in_this_method": false}, "notes_on_the_results": {"notes": ["The conductivity isn't settled, since at 600 K the calculated widths of its phonons are on average 14.1% of their frequencies, and we trust this perturbation theory only up to 8%. Without four-phonon scattering, whose calculated rates are unsure once they are so high, the mean width would be 8.7%. The fitted force constants give no imaginary phonon.", "Much of the heat would pass by tunnelling between modes, which this method overestimates in a crystal of weakly bound layers, chains or molecules. The solution itself came to 0.51 W/(m K), as a mean over directions. That and the figures below may be far off, and count as no values. In our tests, crystals that were too anharmonic mostly came out at 0.4 to 0.9 times their measured conductivities, but CuI at 4 times. The force constants were fitted to the forces in 142 randomly displaced supercells, with Born charges found by perturbation theory with PBEsol+U, on the crystal as relaxed in that, with a U of 2.8 eV on Cr.", "By direction, the solution came to 0.64 W/(m K) along a, 0.59 along b and 0.32 along c, and its principal values are 0.29, 0.59 and 0.64. The lowest lies along the normal to a and b. The lowest isn't settled, since much of it is tunnelling between modes, which this method overestimates across weakly bound layers or chains.", "The heat capacity is 1.74 MJ/(m³ K). In displacements as large as classical thermal motion's, the cubic forces are 25% of the harmonic ones. The strongest bonds set that figure, which says little of a loosely held atom. Over all the modes, most of which carry little heat, the phonons' widths are on average 14.1% of their frequencies, and would be 8.7% without four-phonon scattering. Four-phonon collisions make 34% of the scattering of those that carry the heat.", "Half of the heat is carried by phonons below 21 cm⁻¹, and nine tenths below 78, in a spectrum that reaches 493 and whose widest gap runs from 312 to 427. Half is carried by free paths of over 23 nm, in modes that hold 0.18% of the heat capacity. Half is carried by phonons that are faster than 2.0 km/s, and half by those that live longer than 8.4 ps. These medians follow whichever modes still carry the heat, so more scattering can raise them.", "By frequency, in steps of 20 cm⁻¹ from zero, the shares of the heat are 38, 42, 3, 7, 3, 1 and 2%, with 4% above 140. By branch, counted from the lowest at each wavevector, the first 6 carry 25, 26, 31, 1, 2 and 6%, and the other 24 together 9%.", "These are the 8 modes with the largest shares of the heat on this mesh of 990 wavevectors, each with its number of equivalent wavevectors, its frequency, speed and lifetime, and their joint share: branch 3 at q = (1/11, 0, 0), ×2, 21 cm⁻¹, 4.2 km/s, 18 ps, 5.6%; branch 3 at q = (1/11, 0, −1/9), ×2, 21 cm⁻¹, 4.0 km/s, 16 ps, 4.8%; branch 3 at q = (0, 1/5, 1/9), ×4, 28 cm⁻¹, 3.9 km/s, 7.4 ps, 4.0%; branch 3 at q = (0, 0, 1/9), ×2, 14 cm⁻¹, 2.4 km/s, 32 ps, 3.8%; branch 3 at q = (0, 1/5, 0), ×2, 26 cm⁻¹, 4.1 km/s, 8.6 ps, 3.5%; branch 2 at q = (1/11, 0, −1/9), ×2, 13 cm⁻¹, 2.2 km/s, 26 ps, 2.5%; branch 1 at q = (1/11, 0, −1/9), ×2, 12 cm⁻¹, 2.0 km/s, 30 ps, 2.4%; branch 1 at q = (0, 0, 1/9), ×2, 7 cm⁻¹, 1.3 km/s, 75 ps, 2.4%. The modes nearest Γ also stand for the longer waves that the mesh misses, so their shares, and those of the lowest frequencies, depend on the mesh. The four-phonon rates are sampled at random, so the lifetime and share of a mode that is scattered mostly that way can be far off.", "It would be 39% higher without four-phonon scattering, the same with one isotope of each element, and the same by relaxation times. Tunnelling between modes gives 37% of it, or 0.19 W/(m K), which is left out of the shares of the heat above. Our own correction for the longest sound waves, which phono3py's mesh samples poorly, gives 13% of the conductivity. In grains of 100 nm, whose walls scatter every phonon, it is 0.43 W/(m K), or 84% as much. That includes 0.19 W/(m K) of tunnelling, which was calculated again with the walls' scattering added to the modes' widths. Of the heat in those grains, tunnelling aside, half is carried below 26 cm⁻¹ and nine tenths below 96, and the lowest three branches carry 76%. Tunnelling isn't calculated again for the mean values without four-phonon scattering and with one isotope of each element, but is held at 0.19 W/(m K).", "By the fitted force constants, the lowest optical mode at Γ is 44 cm⁻¹, with 64% of its kinetic energy on Ag and 29% on Se; and the lowest mode of the waves that double the cell, at q = (0, 0, 1/2), is 20 cm⁻¹, moving the atoms mostly along a, with 65% of its kinetic energy on Se (23% on Se1 and 21% on Se2) and 20% on Ag. Under 40 cm⁻¹ the fit can be off by tens of cm⁻¹, and can hide a weak instability. A mode can be low because its atoms are heavy, so these shares needn't show which atom is held most loosely.", "At 600 K its phonons are strongly damped. Heat then also shifts their frequencies, which is left out, and can change the value by a third or more.", "A separate calculation of its harmonic spectrum, by frozen waves, found no imaginary mode at its own wavevectors.", "The remaining notes are on the crystal's structure and ground state.", "The magnetic order is undecided, since the lowest states are too close to rank with confidence.", "The gap depends on the order: in r²SCAN+rVV10 and on the same k-points, another state, with opposed spins and no net moment, has a gap that is 0.11 eV wider."]}, "run_times": {"this_property": ["Drawing of randomly displaced supercells: 1 s on 4 vCPUs (AMD EPYC).", "r²SCAN+rVV10 single point, 146 runs (spin-polarised): from 11 s (30 atoms, 9 k-points) to 65 s (50 atoms, 18 k-points) on 16 vCPUs, summing to 66 min.", "PBEsol+U single point, 2 runs (10 atoms, spin-polarised): 17 s (45 k-points) and 47 s (192 k-points) on 4 vCPUs (AMD EPYC).", "PBEsol+U relaxation, 2 runs (10 atoms, spin-polarised): 20 s (180 k-points, 2 steps) and 25 s (100 k-points, 8 steps) on 16 vCPUs (AMD EPYC).", "PBEsol+U single point with band energies, 3 runs (10 atoms, 180 k-points, spin-polarised): from 19 s (bands at 27 k-points) to 48 s (bands at 198 k-points) on 16 vCPUs (AMD EPYC), summing to 92 s.", "PBEsol+U DFPT permittivity and Born charges with their ground state (10 atoms, 180 k-points, further k-points of its own for the field's response, spin-polarised): 2.0 min on 16 vCPUs (AMD EPYC).", "phono3py and FourPhonon, phonon Boltzmann transport with three-phonon scattering and randomly sampled four-phonon processes, after a fit of force constants to given forces (10 atoms, 990 three-phonon q-points): 4.8 min on 16 vCPUs (AMD EPYC).", "Together these used 20 vCPU-hours."]}}